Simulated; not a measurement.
{"material": "PdCoO₂ on N-terminated diamond(111)", "family": "contacts to diamond", "design": {"semiconductor": "diamond", "face": "(111)", "contact": "PdCoO2", "termination": "N"}, "name": "PdCoO₂ on N-terminated diamond(111)", "semiconductor": "diamond", "semiconductor_face": "(111)", "contact": "PdCoO2", "contact_structure": "delafossite", "contact_space_group": "R-3m", "spin": "none, so any magnetic order is left out", "terminating_element": "N", "segregated_element": null, "method": "Periodic cells of alternating semiconductor and contact, each with two interfaces and its own orientation of the contact, which takes the strain. The learned potential PET-MAD chose each cell's endings and arrangement. Our DFT code then relaxed all but the semiconductor's middle in r²SCAN (PAW, 480 eV). A barrier joins r²SCAN's Fermi level to the bulk's HSE06 band edges through the electrostatic potential in that middle, with spin–orbit coupling in the valence edge. It and the interface energy are means of the cell's two interfaces. The interface energy is against the bulk semiconductor and the strained contact, whose strain energy is the learned potential's, at the chemical potentials given, which are in the middle of any range that is left free, and against the pure element for any added atoms. That with no reservoir has each cell at the potentials that favour it least, of those that the two crystals allow. A relaxation has settled once its forces are under 0.12 eV/Å and the next step promises under 0.03 eV, or once they are under 0.35 eV/Å and two steps have gained under 0.03 eV.", "check_against_measurements": {"summary": "This method failed its comparison with measurements on such contacts. Against published hole barriers of 38 contacts on bare or terminated diamond, it was 0.62 eV off (root mean square), and 0.31 eV too high on average. The difference between two contacts or terminations was 0.66 eV off, which ties with the 0.67 eV of predicting none. Compounds and interface energies are unchecked. That comparison came before terminated faces were made to keep their order, and a rerun of most of those cases was no better. The calculated gap is 5.30 eV, against a measured 5.47 (as quoted by Baumann and Nemanich, Journal of Applied Physics 83, 2072, 1998). So these values are this method's, and aren't known to be a real contact's.", "properties": {}}, "notes": ["every interface is clean and at 0 K; the search lets the outer 3 to 4 Å of each crystal mix, which for a reactive metal can take up most or all of the contact, as that may be only 11 Å thick", "the search is short and can miss the lowest arrangement, and the barriers have no image lowering or band bending", "the k-mesh is shifted to leave out the zone's centre, so states at a band's very edge aren't sampled; a negative barrier means that the Fermi level lies in the band, and its size is rough", "VASP supplied the band edges' small steps from the k-mesh to the true extrema, and the spin–orbit shift", "each face has one terminating atom for each of its outer atoms, and the search favoured arrangements that keep that layer on it under the contact"], "caution": "Some of these results are doubtful; see the notes after them.", "electron_barrier_eV": 4.35, "hole_barrier_eV": 0.94, "hse06_band_gap_eV": 5.3, "interface_energy_J_per_m2": 2.94, "interface_energy_with_no_reservoir_J_per_m2": 4.55, "values_are": "means over the cells", "cells_without_a_result": 0, "barrier_standard_error_eV": 0.1, "barrier_standard_error_is": "from the 0.17 eV by which such a contact's cells usually scatter", "chemical_potentials_against_the_elements_eV": {"C": 0.0, "Pd": -1.44, "Co": -1.44, "O": -0.72}, "cells": [{"contact_face": "(0001)", "contact_strains_percent": [1.0, 1.0], "area_angstrom2": 49.4, "formula": "C162Co21N18O42Pd14", "electron_barrier_eV": 4.38, "hole_barrier_eV": 0.91, "interface_energy_J_per_m2": 2.93, "k_mesh": [4, 4, 1], "largest_force_eV_per_angstrom": 0.192, "relaxation_settled": true, "thickest_mixed_layer_angstrom": 0.0, "contact_atoms": 77, "contact_atoms_over_3.6_angstrom_from_the_semiconductors": 77, "structure_from_the_learned_potential": {"lattice_angstrom": [[7.553, 0.0, 0.0], [-3.777, 6.541, 0.0], [-3.414, 2.534, 40.664]], "species": ["O", "O", "O", "O", "O", "O", "O", "Co", "Co", "Co", "Co", "Co", "Co", "Co", "O", "O", "O", "O", "O", "O", "O", "N", "N", "N", "N", "N", "N", "N", "N", "N", "C", "C", "C", "C", "C", "C", "C", "C", "C", "C", "C", "C", "C", "C", "C", "C", "C", "C", "C", "C", "C", "C", "C", "C", "C", "C", "C", "C", "C", "C", "C", "C", "C", "C", "C", "C", "C", "C", "C", "C", "C", "C", "C", "C", "C", "C", "C", "C", "C", "C", "C", "C", "C", "C", "C", "C", "C", "C", "C", "C", "C", "C", "C", "C", "C", "C", "C", "C", "C", "C", "C", "C", "C", "C", "C", "C", "C", "C", "C", "C", "C", "C", "C", "C", "C", "C", "C", "C", "C", "C", "C", "C", "C", "C", "C", "C", "C", "C", "C", "C", "C", "C", "C", "C", "C", "C", "C", "C", "C", "C", "C", "C", "C", "C", "C", "C", "C", "C", "C", "C", "C", "C", "C", "C", "C", "C", "C", "C", "C", "C", "C", "C", "C", "C", "C", "C", "C", "C", "C", "C", "C", "C", "C", "C", "C", "C", "C", "C", "C", "C", "C", "C", "C", "C", "C", "C", "C", "C", "C", "C", "C", "C", "N", "N", "N", "N", "N", "N", "N", "N", "N", "O", "O", "O", "O", "O", "O", "O", "Co", "Co", "Co", "Co", "Co", "Co", "Co", "O", "O", "O", "O", "O", "O", "O", "Pd", "Pd", "Pd", "Pd", "Pd", "Pd", "Pd", "O", "O", "O", "O", "O", "O", "O", "Co", "Co", "Co", "Co", "Co", "Co", "Co", "O", "O", "O", "O", "O", "O", "O", "Pd", "Pd", "Pd", "Pd", "Pd", "Pd", "Pd"], "cartesian_positions_angstrom": [[0.005, 4.394, -16.427], [4.323, 0.658, -16.428], [4.865, 3.464, -16.43], [-0.531, 1.591, -16.43], [2.163, 2.528, -16.43], [-2.15, 6.263, -16.427], [2.704, 5.333, -16.43], [-1.613, 4.708, -15.454], [0.544, 2.838, -15.458], [5.402, 1.905, -15.461], [1.084, 5.641, -15.459], [0.006, 0.034, -15.458], [2.702, 0.971, -15.46], [3.242, 3.775, -15.463], [1.625, 4.083, -14.603], [4.322, 5.018, -14.599], [1.084, 1.28, -14.603], [-1.073, 3.149, -14.598], [5.94, 0.346, -14.604], [-0.533, 5.956, -14.601], [3.784, 2.217, -14.61], [2.524, 4.361, -10.509], [2.527, 0.004, -10.511], [1.267, 2.186, -10.507], [0.009, 4.362, -10.509], [3.782, 2.182, -10.504], [-3.77, 6.544, -10.509], [1.264, 6.542, -10.502], [5.044, 4.361, -10.511], [-1.253, 2.182, -10.512], [-1.251, 5.091, -10.013], [3.783, 0.732, -10.01], [5.041, 2.908, -10.01], [1.267, 0.731, -10.014], [6.301, 0.729, -10.01], [0.005, 2.908, -10.011], [1.267, 5.089, -10.01], [2.527, 2.91, -10.01], [3.785, 5.088, -10.012], [-1.252, 5.089, -8.468], [1.266, 0.729, -8.468], [1.264, 5.089, -8.466], [3.782, 0.731, -8.466], [6.3, 0.73, -8.466], [3.785, 5.09, -8.466], [5.043, 2.909, -8.465], [0.005, 2.911, -8.466], [2.525, 2.91, -8.466], [1.266, 3.635, -7.958], [2.524, 5.816, -7.961], [3.784, 3.636, -7.96], [2.523, 1.457, -7.956], [0.005, 5.818, -7.959], [0.007, 1.456, -7.959], [-2.51, 5.816, -7.957], [5.042, 1.455, -7.959], [-1.254, 3.637, -7.958], [3.782, 3.637, -6.42], [2.523, 5.816, -6.418], [2.522, 1.455, -6.415], [1.263, 3.634, -6.416], [0.003, 1.457, -6.417], [5.04, 1.457, -6.418], [0.003, 5.816, -6.417], [-2.513, 5.817, -6.416], [-1.255, 3.635, -6.418], [-1.256, 6.544, -5.902], [-2.512, 4.363, -5.909], [1.263, 2.181, -5.902], [0.003, 4.361, -5.904], [5.04, 0.003, -5.901], [3.781, 2.184, -5.906], [2.523, 4.361, -5.903], [-1.254, 2.184, -5.899], [0.006, 0.004, -5.902], [2.52, 0.002, -4.361], [-2.516, 4.364, -4.368], [1.263, 6.543, -4.358], [0.001, 4.362, -4.362], [-1.256, 2.181, -4.358], [2.52, 4.36, -4.361], [1.261, 2.179, -4.362], [3.777, 2.181, -4.365], [0.006, 0.002, -4.361], [5.036, 2.91, -3.852], [3.78, 5.089, -3.85], [6.3, 0.726, -3.85], [0.004, 2.908, -3.85], [-1.257, 5.09, -3.85], [1.263, 0.728, -3.849], [2.52, 2.907, -3.85], [1.261, 5.088, -3.85], [3.779, 0.728, -3.85], [5.036, 2.907, -2.313], [3.777, 5.088, -2.313], [6.294, 0.727, -2.313], [0.0, 2.907, -2.313], [-1.259, 5.088, -2.313], [1.259, 0.727, -2.313], [2.518, 2.907, -2.313], [1.259, 5.088, -2.313], [3.777, 0.727, -2.313], [-1.259, 3.634, -1.799], [-2.518, 5.814, -1.799], [0.0, 1.454, -1.799], [1.259, 3.634, -1.799], [0.0, 5.814, -1.799], [2.518, 1.454, -1.799], [3.777, 3.634, -1.799], [2.518, 5.814, -1.799], [5.036, 1.454, -1.799], [-1.259, 3.634, -0.257], [-2.518, 5.814, -0.257], [0.0, 1.454, -0.257], [1.259, 3.634, -0.257], [0.0, 5.814, -0.257], [2.518, 1.454, -0.257], [3.777, 3.634, -0.257], [2.518, 5.814, -0.257], [5.036, 1.454, -0.257], [0.0, 4.361, 0.257], [-1.259, 6.541, 0.257], [1.259, 2.18, 0.257], [2.518, 4.361, 0.257], [1.259, 6.541, 0.257], [3.777, 2.18, 0.257], [5.036, 4.361, 0.257], [0.0, 0.0, 0.257], [-1.259, 2.18, 0.257], [0.0, 4.361, 1.799], [-1.259, 6.541, 1.799], [1.259, 2.18, 1.799], [2.518, 4.361, 1.799], [1.259, 6.541, 1.799], [3.777, 2.18, 1.799], [5.036, 4.361, 1.799], [0.0, 0.0, 1.799], [-1.259, 2.18, 1.799], [1.259, 5.088, 2.313], [3.777, 0.727, 2.313], [2.518, 2.907, 2.313], [3.777, 5.088, 2.313], [6.294, 0.727, 2.313], [5.036, 2.907, 2.313], [-1.259, 5.088, 2.313], [1.259, 0.727, 2.313], [0.0, 2.907, 2.313], [1.258, 5.089, 3.853], [3.774, 0.73, 3.852], [2.515, 2.911, 3.85], [3.777, 5.089, 3.853], [6.293, 0.729, 3.849], [5.034, 2.908, 3.852], [-1.258, 5.088, 3.85], [1.256, 0.728, 3.85], [-0.004, 2.91, 3.85], [1.256, 3.634, 4.364], [-0.003, 1.456, 4.361], [-0.002, 5.817, 4.364], [2.515, 1.457, 4.361], [2.517, 5.817, 4.364], [3.775, 3.634, 4.364], [-2.515, 5.815, 4.362], [-1.262, 3.636, 4.364], [5.035, 1.454, 4.364], [2.513, 1.457, 5.906], [5.034, 1.456, 5.909], [1.256, 3.633, 5.91], [-0.004, 1.455, 5.904], [3.772, 3.636, 5.91], [2.519, 5.818, 5.909], [-1.263, 3.637, 5.907], [-0.006, 5.817, 5.91], [-2.518, 5.817, 5.906], [-2.522, 4.364, 6.415], [7.555, 0.004, 6.418], [2.513, 4.365, 6.417], [-1.263, 6.546, 6.419], [1.252, 2.18, 6.42], [5.033, 0.0, 6.416], [-0.003, 4.362, 6.415], [6.294, 2.185, 6.418], [3.774, 2.182, 6.419], [-2.524, 4.359, 7.957], [1.256, 2.184, 7.961], [7.552, 0.002, 7.96], [2.514, 4.36, 7.958], [-0.006, 4.363, 7.958], [-1.263, 6.545, 7.962], [3.774, 2.189, 7.961], [-1.267, 2.187, 7.959], [1.255, 6.544, 7.96], [3.771, 5.088, 8.452], [6.292, 0.732, 8.456], [1.254, 0.732, 8.462], [2.513, 2.909, 8.454], [1.255, 5.088, 8.457], [-0.006, 2.908, 8.459], [3.772, 0.736, 8.459], [5.03, 2.911, 8.469], [-1.268, 5.089, 8.455], [4.683, 1.022, 12.56], [0.368, 4.76, 12.567], [2.525, 2.896, 12.565], [1.991, 0.09, 12.57], [3.064, 5.696, 12.567], [5.225, 3.826, 12.57], [-0.169, 1.956, 12.56], [3.066, 1.339, 13.418], [0.906, 3.2, 13.42], [1.446, 6.007, 13.421], [-1.251, 5.072, 13.422], [5.765, 2.266, 13.416], [0.368, 0.398, 13.417], [3.604, 4.137, 13.42], [-0.711, 3.512, 14.391], [6.305, 0.71, 14.392], [1.446, 1.64, 14.393], [-0.173, 6.322, 14.39], [-2.872, 5.381, 14.392], [1.985, 4.447, 14.393], [4.15, 2.58, 14.392], [6.307, 0.705, 16.363], [-0.167, 6.312, 16.364], [-2.864, 5.378, 16.363], [4.149, 2.574, 16.363], [1.451, 1.64, 16.365], [1.99, 4.444, 16.365], [-0.707, 3.509, 16.364], [6.306, 0.703, 18.368], [-0.172, 6.311, 18.372], [-2.869, 5.373, 18.369], [4.146, 2.572, 18.369], [1.447, 1.635, 18.372], [1.99, 4.443, 18.373], [-0.707, 3.503, 18.371], [3.068, 5.688, 19.314], [0.368, 4.752, 19.313], [5.225, 3.816, 19.312], [4.686, 1.014, 19.311], [1.985, 0.077, 19.314], [2.526, 2.882, 19.311], [-0.171, 1.946, 19.317], [3.606, 4.127, 20.254], [0.909, 3.194, 20.254], [5.763, 2.258, 20.258], [1.448, 5.998, 20.253], [-1.25, 5.061, 20.255], [3.066, 1.325, 20.252], [0.37, 0.39, 20.261], [5.768, 2.258, 22.263], [3.07, 1.323, 22.26], [0.373, 0.389, 22.265], [3.61, 4.127, 22.26], [0.912, 3.192, 22.261], [1.452, 5.996, 22.26], [-1.246, 5.061, 22.261]]}, "structure_relaxed_in_r2scan": {"lattice_angstrom": [[7.553, 0.0, 0.0], [-3.777, 6.541, 0.0], [-3.413, 2.536, 40.523]], "species": ["O", "O", "O", "O", "O", "O", "O", "Co", "Co", "Co", "Co", "Co", "Co", "Co", "O", "O", "O", "O", "O", "O", "O", "N", "N", "N", "N", "N", "N", "N", "N", "N", "C", "C", "C", "C", "C", "C", "C", "C", "C", "C", "C", "C", "C", "C", "C", "C", "C", "C", "C", "C", "C", "C", "C", "C", "C", "C", "C", "C", "C", "C", "C", "C", "C", "C", "C", "C", "C", "C", "C", "C", "C", "C", "C", "C", "C", "C", "C", "C", "C", "C", "C", "C", "C", "C", "C", "C", "C", "C", "C", "C", "C", "C", "C", "C", "C", "C", "C", "C", "C", "C", "C", "C", "C", "C", "C", "C", "C", "C", "C", "C", "C", "C", "C", "C", "C", "C", "C", "C", "C", "C", "C", "C", "C", "C", "C", "C", "C", "C", "C", "C", "C", "C", "C", "C", "C", "C", "C", "C", "C", "C", "C", "C", "C", "C", "C", "C", "C", "C", "C", "C", "C", "C", "C", "C", "C", "C", "C", "C", "C", "C", "C", "C", "C", "C", "C", "C", "C", "C", "C", "C", "C", "C", "C", "C", "C", "C", "C", "C", "C", "C", "C", "C", "C", "C", "C", "C", "C", "C", "C", "C", "C", "C", "N", "N", "N", "N", "N", "N", "N", "N", "N", "O", "O", "O", "O", "O", "O", "O", "Co", "Co", "Co", "Co", "Co", "Co", "Co", "O", "O", "O", "O", "O", "O", "O", "Pd", "Pd", "Pd", "Pd", "Pd", "Pd", "Pd", "O", "O", "O", "O", "O", "O", "O", "Co", "Co", "Co", "Co", "Co", "Co", "Co", "O", "O", "O", "O", "O", "O", "O", "Pd", "Pd", "Pd", "Pd", "Pd", "Pd", "Pd"], "cartesian_positions_angstrom": [[0.007, 4.396, -16.315], [4.323, 0.658, -16.315], [4.862, 3.461, -16.315], [-0.533, 1.592, -16.315], [2.164, 2.527, -16.315], [-2.152, 6.265, -16.315], [2.704, 5.33, -16.315], [-1.613, 4.708, -15.344], [0.545, 2.839, -15.344], [5.401, 1.904, -15.344], [1.085, 5.642, -15.344], [0.006, 0.035, -15.344], [2.704, 0.97, -15.344], [3.243, 3.773, -15.344], [1.625, 4.085, -14.473], [4.322, 5.02, -14.473], [1.085, 1.282, -14.474], [-1.073, 3.151, -14.473], [5.941, 0.348, -14.473], [-0.533, 5.954, -14.473], [3.783, 2.216, -14.474], [2.517, 4.361, -10.524], [2.518, -0.0, -10.523], [1.263, 2.182, -10.526], [0.003, 4.36, -10.526], [3.78, 2.179, -10.524], [-3.774, 6.54, -10.527], [1.262, 6.543, -10.526], [5.038, 4.363, -10.525], [-1.258, 2.182, -10.524], [-1.256, 5.087, -10.024], [3.778, 0.725, -10.025], [5.037, 2.91, -10.025], [1.259, 0.728, -10.025], [6.298, 0.727, -10.026], [0.003, 2.907, -10.026], [1.26, 5.09, -10.026], [2.521, 2.907, -10.025], [3.777, 5.087, -10.026], [-1.258, 5.088, -8.479], [1.26, 0.727, -8.48], [1.261, 5.088, -8.48], [3.779, 0.727, -8.48], [6.296, 0.727, -8.481], [3.778, 5.087, -8.48], [5.037, 2.908, -8.48], [0.002, 2.907, -8.481], [2.519, 2.908, -8.48], [1.26, 3.635, -7.969], [2.52, 5.815, -7.969], [3.778, 3.634, -7.969], [2.52, 1.454, -7.969], [0.002, 5.814, -7.969], [0.001, 1.454, -7.969], [-2.517, 5.815, -7.968], [5.037, 1.455, -7.969], [-1.257, 3.634, -7.968], [3.779, 3.634, -6.425], [2.52, 5.814, -6.425], [2.519, 1.454, -6.425], [1.26, 3.634, -6.425], [0.003, 1.453, -6.424], [5.036, 1.454, -6.426], [0.0, 5.815, -6.425], [-2.516, 5.814, -6.425], [-1.259, 3.636, -6.425], [-1.258, 6.542, -5.911], [-2.517, 4.362, -5.91], [1.261, 2.181, -5.91], [0.001, 4.361, -5.912], [5.036, 0.0, -5.912], [3.777, 2.181, -5.911], [2.52, 4.36, -5.912], [-1.257, 2.181, -5.915], [0.002, -0.0, -5.91], [2.518, 0.0, -4.368], [-2.517, 4.361, -4.367], [1.26, 6.542, -4.369], [0.001, 4.36, -4.369], [-1.257, 2.18, -4.372], [2.518, 4.361, -4.369], [1.259, 2.18, -4.368], [3.777, 2.18, -4.368], [0.0, 0.001, -4.368], [5.038, 2.906, -3.856], [3.777, 5.088, -3.856], [6.294, 0.728, -3.855], [0.0, 2.907, -3.855], [-1.257, 5.088, -3.856], [1.26, 0.727, -3.855], [2.518, 2.907, -3.856], [1.26, 5.088, -3.856], [3.778, 0.727, -3.855], [5.036, 2.907, -2.313], [3.777, 5.088, -2.313], [6.294, 0.727, -2.313], [0.0, 2.907, -2.313], [-1.259, 5.088, -2.313], [1.259, 0.727, -2.313], [2.518, 2.907, -2.313], [1.259, 5.088, -2.313], [3.777, 0.727, -2.313], [-1.259, 3.634, -1.799], [-2.518, 5.814, -1.799], [0.0, 1.454, -1.799], [1.259, 3.634, -1.799], [0.0, 5.814, -1.799], [2.518, 1.454, -1.799], [3.777, 3.634, -1.799], [2.518, 5.814, -1.799], [5.036, 1.454, -1.799], [-1.259, 3.634, -0.257], [-2.518, 5.814, -0.257], [0.0, 1.454, -0.257], [1.259, 3.634, -0.257], [0.0, 5.814, -0.257], [2.518, 1.454, -0.257], [3.777, 3.634, -0.257], [2.518, 5.814, -0.257], [5.036, 1.454, -0.257], [0.0, 4.361, 0.257], [-1.259, 6.541, 0.257], [1.259, 2.18, 0.257], [2.518, 4.361, 0.257], [1.259, 6.541, 0.257], [3.777, 2.18, 0.257], [5.036, 4.361, 0.257], [0.0, 0.0, 0.257], [-1.259, 2.18, 0.257], [0.0, 4.361, 1.799], [-1.259, 6.541, 1.799], [1.259, 2.18, 1.799], [2.518, 4.361, 1.799], [1.259, 6.541, 1.799], [3.777, 2.18, 1.799], [5.036, 4.361, 1.799], [0.0, 0.0, 1.799], [-1.259, 2.18, 1.799], [1.259, 5.088, 2.313], [3.777, 0.727, 2.313], [2.518, 2.907, 2.313], [3.777, 5.088, 2.313], [6.294, 0.727, 2.313], [5.036, 2.907, 2.313], [-1.259, 5.088, 2.313], [1.259, 0.727, 2.313], [0.0, 2.907, 2.313], [1.258, 5.088, 3.856], [3.776, 0.727, 3.856], [2.517, 2.907, 3.855], [3.777, 5.088, 3.856], [6.294, 0.728, 3.856], [5.035, 2.909, 3.855], [-1.261, 5.088, 3.855], [1.258, 0.727, 3.856], [-0.0, 2.907, 3.856], [1.258, 3.634, 4.368], [-0.001, 1.454, 4.37], [-0.002, 5.814, 4.369], [2.517, 1.454, 4.369], [2.518, 5.815, 4.368], [3.776, 3.634, 4.369], [-2.519, 5.816, 4.37], [-1.259, 3.634, 4.368], [5.035, 1.455, 4.368], [2.518, 1.453, 5.913], [5.034, 1.454, 5.911], [1.258, 3.636, 5.912], [-0.001, 1.455, 5.914], [3.777, 3.635, 5.913], [2.516, 5.814, 5.912], [-1.259, 3.634, 5.911], [0.0, 5.815, 5.913], [-2.519, 5.815, 5.914], [-2.518, 4.361, 6.424], [7.551, 0.001, 6.423], [2.517, 4.361, 6.424], [-1.26, 6.541, 6.424], [1.259, 2.182, 6.423], [5.034, 0.001, 6.426], [-0.002, 4.362, 6.425], [6.292, 2.181, 6.423], [3.776, 2.182, 6.424], [-2.52, 4.364, 7.97], [1.256, 2.181, 7.969], [7.553, 0.003, 7.969], [2.518, 4.361, 7.97], [0.002, 4.364, 7.97], [-1.26, 6.539, 7.97], [3.776, 2.18, 7.97], [-1.257, 2.178, 7.969], [1.255, 6.542, 7.971], [3.774, 5.092, 8.469], [6.292, 0.725, 8.471], [1.26, 0.728, 8.469], [2.516, 2.906, 8.467], [1.261, 5.089, 8.472], [-0.002, 2.911, 8.469], [3.773, 0.728, 8.472], [5.037, 2.908, 8.464], [-1.26, 5.086, 8.472], [4.686, 1.019, 12.502], [0.37, 4.756, 12.502], [2.527, 2.887, 12.502], [1.988, 0.084, 12.502], [3.067, 5.691, 12.502], [5.225, 3.822, 12.502], [-0.17, 1.953, 12.502], [3.067, 1.331, 13.373], [0.909, 3.2, 13.373], [1.448, 6.003, 13.372], [-1.249, 5.068, 13.372], [5.765, 2.265, 13.372], [0.369, 0.396, 13.372], [3.606, 4.134, 13.373], [-0.71, 3.512, 14.344], [6.304, 0.708, 14.344], [1.448, 1.642, 14.344], [-0.17, 6.315, 14.344], [-2.868, 5.38, 14.344], [1.988, 4.446, 14.344], [4.146, 2.577, 14.344], [6.304, 0.706, 16.327], [-0.17, 6.313, 16.327], [-2.868, 5.378, 16.327], [4.146, 2.575, 16.327], [1.448, 1.64, 16.327], [1.988, 4.444, 16.327], [-0.71, 3.509, 16.327], [6.305, 0.704, 18.329], [-0.169, 6.311, 18.329], [-2.867, 5.376, 18.329], [4.147, 2.573, 18.329], [1.449, 1.639, 18.329], [1.988, 4.442, 18.329], [-0.709, 3.508, 18.329], [3.067, 5.688, 19.277], [0.37, 4.753, 19.277], [5.226, 3.819, 19.277], [4.686, 1.015, 19.277], [1.988, 0.081, 19.277], [2.528, 2.884, 19.277], [-0.17, 1.95, 19.277], [3.607, 4.13, 20.224], [0.909, 3.196, 20.224], [5.765, 2.261, 20.224], [1.449, 5.999, 20.224], [-1.249, 5.065, 20.224], [3.068, 1.327, 20.224], [0.37, 0.392, 20.224], [5.765, 2.261, 22.226], [3.068, 1.326, 22.226], [0.37, 0.392, 22.226], [3.607, 4.13, 22.226], [0.91, 3.195, 22.226], [1.449, 5.999, 22.226], [-1.248, 5.064, 22.226]]}}, {"contact_face": "(0001)", "contact_strains_percent": [1.0, 1.0], "area_angstrom2": 49.4, "formula": "C180Co21N18O42Pd14", "electron_barrier_eV": 4.26, "hole_barrier_eV": 1.03, "interface_energy_J_per_m2": 2.9, "k_mesh": [4, 4, 1], "largest_force_eV_per_angstrom": 0.23, "relaxation_settled": false, "thickest_mixed_layer_angstrom": 0.0, "contact_atoms": 77, "contact_atoms_over_3.6_angstrom_from_the_semiconductors": 77, "structure_from_the_learned_potential": {"lattice_angstrom": [[7.553, 0.0, 0.0], [-3.777, 6.541, 0.0], [1.106, 2.595, 42.718]], "species": ["O", "O", "O", "O", "O", "O", "O", "Co", "Co", "Co", "Co", "Co", "Co", "Co", "O", "O", "O", "O", "O", "O", "O", "N", "N", "N", "N", "N", "N", "N", "N", "N", "C", "C", "C", "C", "C", "C", "C", "C", "C", "C", "C", "C", "C", "C", "C", "C", "C", "C", "C", "C", "C", "C", "C", "C", "C", "C", "C", "C", "C", "C", "C", "C", "C", "C", "C", "C", "C", "C", "C", "C", "C", "C", "C", "C", "C", "C", "C", "C", "C", "C", "C", "C", "C", "C", "C", "C", "C", "C", "C", "C", "C", "C", "C", "C", "C", "C", "C", "C", "C", "C", "C", "C", "C", "C", "C", "C", "C", "C", "C", "C", "C", "C", "C", "C", "C", "C", "C", "C", "C", "C", "C", "C", "C", "C", "C", "C", "C", "C", "C", "C", "C", "C", "C", "C", "C", "C", "C", "C", "C", "C", "C", "C", "C", "C", "C", "C", "C", "C", "C", "C", "C", "C", "C", "C", "C", "C", "C", "C", "C", "C", "C", "C", "C", "C", "C", "C", "C", "C", "C", "C", "C", "C", "C", "C", "C", "C", "C", "C", "C", "C", "C", "C", "C", "C", "C", "C", "C", "C", "C", "C", "C", "C", "C", "C", "C", "C", "C", "C", "C", "C", "C", "C", "C", "C", "C", "C", "C", "C", "C", "C", "N", "N", "N", "N", "N", "N", "N", "N", "N", "O", "O", "O", "O", "O", "O", "O", "Co", "Co", "Co", "Co", "Co", "Co", "Co", "O", "O", "O", "O", "O", "O", "O", "Pd", "Pd", "Pd", "Pd", "Pd", "Pd", "Pd", "O", "O", "O", "O", "O", "O", "O", "Co", "Co", "Co", "Co", "Co", "Co", "Co", "O", "O", "O", "O", "O", "O", "O", "Pd", "Pd", "Pd", "Pd", "Pd", "Pd", "Pd"], "cartesian_positions_angstrom": [[4.847, 3.48, -16.42], [-2.163, 6.282, -16.421], [-0.547, 1.612, -16.422], [2.15, 2.546, -16.419], [2.69, 5.349, -16.422], [4.309, 0.676, -16.421], [-0.009, 4.413, -16.424], [-1.088, 3.17, -15.453], [1.608, 4.105, -15.454], [1.071, 1.3, -15.455], [-0.547, 5.971, -15.452], [5.926, 0.367, -15.455], [4.308, 5.038, -15.454], [3.768, 2.234, -15.452], [0.534, 2.857, -14.595], [1.075, 5.662, -14.596], [-0.006, 0.055, -14.602], [5.389, 1.924, -14.596], [2.69, 0.987, -14.595], [-1.626, 4.726, -14.592], [3.229, 3.792, -14.598], [5.039, 0.002, -10.512], [0.006, 4.361, -10.505], [3.778, 2.177, -10.503], [5.036, 4.359, -10.511], [2.516, 4.363, -10.513], [2.52, -0.001, -10.51], [-1.258, 2.179, -10.502], [1.262, 2.183, -10.508], [0.0, -0.001, -10.499], [6.296, 0.725, -10.007], [1.262, 5.094, -10.013], [5.036, 2.906, -10.012], [3.776, 5.088, -10.013], [3.78, 0.723, -10.011], [0.002, 2.907, -10.014], [1.26, 0.728, -10.014], [2.522, 2.911, -10.014], [-1.257, 5.085, -10.016], [6.294, 0.73, -8.463], [1.259, 5.089, -8.468], [3.775, 0.729, -8.466], [3.777, 5.087, -8.468], [5.036, 2.909, -8.467], [0.001, 2.908, -8.469], [2.518, 2.907, -8.468], [1.262, 0.729, -8.469], [-1.259, 5.089, -8.472], [2.519, 5.815, -7.962], [0.002, 1.455, -7.961], [-2.517, 5.815, -7.961], [-0.002, 5.815, -7.959], [-1.258, 3.637, -7.958], [5.034, 1.455, -7.959], [2.517, 1.454, -7.956], [1.259, 3.634, -7.96], [3.776, 3.635, -7.959], [2.519, 5.816, -6.42], [1.257, 3.636, -6.418], [2.518, 1.454, -6.416], [-0.0, 5.814, -6.417], [-0.0, 1.455, -6.418], [-2.517, 5.813, -6.418], [3.779, 3.635, -6.419], [-1.259, 3.636, -6.416], [5.036, 1.456, -6.417], [0.0, 4.361, -5.902], [3.778, 6.542, -5.904], [1.26, 6.542, -5.905], [1.26, 2.181, -5.905], [2.518, 0.001, -5.905], [2.519, 4.36, -5.907], [6.295, 2.182, -5.905], [5.036, 4.361, -5.903], [3.776, 2.182, -5.905], [1.26, 2.179, -4.364], [1.26, 6.54, -4.363], [6.296, 2.183, -4.364], [-0.003, 4.361, -4.364], [0.0, -0.0, -4.364], [2.518, 0.0, -4.366], [5.038, 4.36, -4.363], [2.518, 4.363, -4.365], [3.775, 2.18, -4.365], [5.035, 2.906, -3.851], [3.779, 5.087, -3.852], [6.295, 0.729, -3.853], [0.003, 2.91, -3.852], [-1.258, 5.09, -3.853], [1.26, 0.725, -3.853], [2.517, 2.909, -3.85], [1.256, 5.084, -3.851], [3.776, 0.726, -3.852], [5.036, 2.907, -2.313], [3.777, 5.088, -2.313], [6.294, 0.727, -2.313], [0.0, 2.907, -2.313], [-1.259, 5.088, -2.313], [1.259, 0.727, -2.313], [2.518, 2.907, -2.313], [1.259, 5.088, -2.313], [3.777, 0.727, -2.313], [-1.259, 3.634, -1.799], [-2.518, 5.814, -1.799], [0.0, 1.454, -1.799], [1.259, 3.634, -1.799], [0.0, 5.814, -1.799], [2.518, 1.454, -1.799], [3.777, 3.634, -1.799], [2.518, 5.814, -1.799], [5.036, 1.454, -1.799], [-1.259, 3.634, -0.257], [-2.518, 5.814, -0.257], [0.0, 1.454, -0.257], [1.259, 3.634, -0.257], [0.0, 5.814, -0.257], [2.518, 1.454, -0.257], [3.777, 3.634, -0.257], [2.518, 5.814, -0.257], [5.036, 1.454, -0.257], [0.0, 4.361, 0.257], [-1.259, 6.541, 0.257], [1.259, 2.18, 0.257], [2.518, 4.361, 0.257], [1.259, 6.541, 0.257], [3.777, 2.18, 0.257], [5.036, 4.361, 0.257], [0.0, 0.0, 0.257], [-1.259, 2.18, 0.257], [0.0, 4.361, 1.799], [-1.259, 6.541, 1.799], [1.259, 2.18, 1.799], [2.518, 4.361, 1.799], [1.259, 6.541, 1.799], [3.777, 2.18, 1.799], [5.036, 4.361, 1.799], [0.0, 0.0, 1.799], [-1.259, 2.18, 1.799], [1.259, 5.088, 2.313], [3.777, 0.727, 2.313], [2.518, 2.907, 2.313], [3.777, 5.088, 2.313], [6.294, 0.727, 2.313], [5.036, 2.907, 2.313], [-1.259, 5.088, 2.313], [1.259, 0.727, 2.313], [0.0, 2.907, 2.313], [1.26, 5.088, 3.852], [3.777, 0.727, 3.851], [2.516, 2.91, 3.854], [3.777, 5.09, 3.852], [6.295, 0.725, 3.853], [5.036, 2.907, 3.852], [-1.257, 5.089, 3.852], [1.261, 0.727, 3.853], [0.003, 2.909, 3.854], [3.777, 3.635, 4.364], [5.036, 1.453, 4.366], [-1.258, 3.635, 4.366], [0.003, 5.815, 4.365], [-2.517, 5.814, 4.367], [2.52, 1.455, 4.364], [-0.0, 1.453, 4.366], [2.518, 5.814, 4.366], [1.26, 3.638, 4.371], [3.774, 3.635, 5.906], [-1.26, 3.635, 5.907], [5.035, 1.454, 5.908], [-2.52, 5.817, 5.907], [0.001, 5.815, 5.906], [0.001, 1.452, 5.907], [2.517, 5.815, 5.905], [2.515, 1.454, 5.903], [1.259, 3.635, 5.911], [-2.519, 4.361, 6.419], [-0.001, 4.362, 6.418], [3.775, 2.18, 6.419], [6.295, 2.18, 6.419], [2.518, 4.364, 6.423], [1.259, 2.18, 6.422], [2.519, 0.001, 6.418], [1.26, 6.541, 6.421], [7.55, -0.0, 6.423], [3.772, 2.182, 7.962], [-1.261, 6.54, 7.96], [-0.004, 4.362, 7.96], [-2.523, 4.357, 7.96], [2.515, 4.362, 7.966], [-1.262, 2.183, 7.962], [1.255, 6.539, 7.963], [1.255, 2.18, 7.965], [-0.007, -0.001, 7.965], [1.256, 0.723, 8.469], [3.774, 0.728, 8.47], [6.288, 0.728, 8.473], [5.032, 2.905, 8.472], [-0.004, 2.909, 8.473], [2.514, 2.908, 8.474], [1.256, 5.087, 8.475], [-1.265, 5.086, 8.47], [3.776, 5.089, 8.474], [1.252, 0.723, 10.014], [2.514, 2.906, 10.019], [3.772, 0.72, 10.016], [-0.002, 2.905, 10.018], [6.293, 0.721, 10.018], [1.256, 5.089, 10.022], [5.027, 2.907, 10.017], [3.771, 5.086, 10.018], [-1.262, 5.084, 10.014], [3.769, 3.635, 10.515], [5.032, 1.451, 10.51], [2.516, 5.812, 10.53], [-0.005, 1.451, 10.52], [2.512, 1.449, 10.517], [1.255, 3.635, 10.522], [-2.522, 5.811, 10.509], [-0.007, 5.809, 10.521], [-1.264, 3.632, 10.517], [3.256, 0.788, 14.621], [-1.06, 4.524, 14.619], [-3.219, 6.393, 14.618], [1.64, 5.457, 14.611], [5.958, 1.723, 14.614], [1.099, 2.656, 14.613], [3.796, 3.588, 14.622], [0.56, 4.212, 15.472], [4.879, 0.476, 15.47], [-1.6, 6.082, 15.473], [5.415, 3.278, 15.477], [0.023, 1.411, 15.474], [3.259, 5.147, 15.476], [2.715, 2.346, 15.476], [0.023, 5.772, 16.44], [1.643, 1.097, 16.448], [-0.52, 2.967, 16.447], [4.335, 2.031, 16.446], [-2.674, 4.837, 16.45], [2.178, 3.907, 16.448], [6.498, 0.165, 16.445], [2.177, 3.901, 18.419], [-2.679, 4.836, 18.42], [6.493, 0.163, 18.418], [4.335, 2.032, 18.418], [0.018, 5.77, 18.415], [1.637, 1.098, 18.418], [-0.52, 2.967, 18.418], [2.175, 3.895, 20.425], [-2.68, 4.831, 20.426], [6.495, 0.159, 20.425], [4.334, 2.028, 20.425], [0.018, 5.765, 20.422], [1.636, 1.093, 20.424], [-0.522, 2.962, 20.424], [1.096, 2.65, 21.373], [3.794, 3.585, 21.374], [1.636, 5.454, 21.371], [3.254, 0.782, 21.371], [-1.061, 4.52, 21.373], [-3.218, 6.389, 21.375], [5.952, 1.716, 21.372], [0.017, 1.406, 22.321], [2.716, 2.34, 22.32], [0.559, 4.209, 22.32], [-1.598, 6.078, 22.322], [5.415, 3.275, 22.32], [3.256, 5.144, 22.321], [4.873, 0.47, 22.319], [3.256, 5.142, 24.326], [-1.599, 6.076, 24.326], [0.019, 1.403, 24.325], [5.414, 3.272, 24.325], [4.874, 0.469, 24.324], [2.717, 2.338, 24.325], [0.558, 4.207, 24.325]]}, "structure_relaxed_in_r2scan": {"lattice_angstrom": [[7.553, 0.0, 0.0], [-3.777, 6.541, 0.0], [1.111, 2.592, 41.813]], "species": ["O", "O", "O", "O", "O", "O", "O", "Co", "Co", "Co", "Co", "Co", "Co", "Co", "O", "O", "O", "O", "O", "O", "O", "N", "N", "N", "N", "N", "N", "N", "N", "N", "C", "C", "C", "C", "C", "C", "C", "C", "C", "C", "C", "C", "C", "C", "C", "C", "C", "C", "C", "C", "C", "C", "C", "C", "C", "C", "C", "C", "C", "C", "C", "C", "C", "C", "C", "C", "C", "C", "C", "C", "C", "C", "C", "C", "C", "C", "C", "C", "C", "C", "C", "C", "C", "C", "C", "C", "C", "C", "C", "C", "C", "C", "C", "C", "C", "C", "C", "C", "C", "C", "C", "C", "C", "C", "C", "C", "C", "C", "C", "C", "C", "C", "C", "C", "C", "C", "C", "C", "C", "C", "C", "C", "C", "C", "C", "C", "C", "C", "C", "C", "C", "C", "C", "C", "C", "C", "C", "C", "C", "C", "C", "C", "C", "C", "C", "C", "C", "C", "C", "C", "C", "C", "C", "C", "C", "C", "C", "C", "C", "C", "C", "C", "C", "C", "C", "C", "C", "C", "C", "C", "C", "C", "C", "C", "C", "C", "C", "C", "C", "C", "C", "C", "C", "C", "C", "C", "C", "C", "C", "C", "C", "C", "C", "C", "C", "C", "C", "C", "C", "C", "C", "C", "C", "C", "C", "C", "C", "C", "C", "C", "N", "N", "N", "N", "N", "N", "N", "N", "N", "O", "O", "O", "O", "O", "O", "O", "Co", "Co", "Co", "Co", "Co", "Co", "Co", "O", "O", "O", "O", "O", "O", "O", "Pd", "Pd", "Pd", "Pd", "Pd", "Pd", "Pd", "O", "O", "O", "O", "O", "O", "O", "Co", "Co", "Co", "Co", "Co", "Co", "Co", "O", "O", "O", "O", "O", "O", "O", "Pd", "Pd", "Pd", "Pd", "Pd", "Pd", "Pd"], "cartesian_positions_angstrom": [[4.843, 3.487, -15.741], [-2.17, 6.291, -15.741], [-0.552, 1.618, -15.741], [2.146, 2.553, -15.741], [2.686, 5.356, -15.74], [4.304, 0.684, -15.741], [-0.012, 4.422, -15.741], [-1.09, 3.175, -14.77], [1.608, 4.11, -14.769], [1.068, 1.306, -14.77], [-0.551, 5.979, -14.77], [5.923, 0.372, -14.769], [4.305, 5.044, -14.769], [3.765, 2.241, -14.77], [0.527, 2.863, -13.9], [1.067, 5.666, -13.899], [-0.012, 0.06, -13.899], [5.383, 1.929, -13.899], [2.686, 0.994, -13.9], [-1.63, 4.732, -13.9], [3.225, 3.797, -13.899], [5.037, -0.001, -10.518], [0.001, 4.361, -10.511], [3.776, 2.18, -10.51], [5.036, 4.358, -10.516], [2.519, 4.361, -10.516], [2.521, 0.001, -10.515], [-1.257, 2.181, -10.516], [1.261, 2.178, -10.514], [-0.001, 0.0, -10.508], [6.292, 0.729, -10.02], [1.261, 5.088, -10.021], [5.037, 2.906, -10.02], [3.778, 5.085, -10.021], [3.78, 0.725, -10.02], [0.002, 2.906, -10.02], [1.261, 0.726, -10.02], [2.517, 2.908, -10.019], [-1.261, 5.088, -10.022], [6.293, 0.729, -8.474], [1.26, 5.09, -8.475], [3.777, 0.727, -8.474], [3.776, 5.086, -8.475], [5.036, 2.908, -8.474], [-0.0, 2.907, -8.474], [2.518, 2.908, -8.473], [1.26, 0.726, -8.474], [-1.26, 5.088, -8.475], [2.519, 5.817, -7.966], [-0.0, 1.453, -7.967], [-2.52, 5.814, -7.965], [-0.001, 5.814, -7.965], [-1.259, 3.635, -7.964], [5.034, 1.456, -7.965], [2.518, 1.454, -7.965], [1.258, 3.636, -7.966], [3.777, 3.634, -7.964], [2.52, 5.814, -6.422], [1.259, 3.634, -6.421], [2.519, 1.453, -6.421], [0.0, 5.813, -6.42], [0.001, 1.453, -6.422], [-2.516, 5.813, -6.421], [3.779, 3.634, -6.42], [-1.258, 3.635, -6.42], [5.036, 1.454, -6.421], [0.0, 4.36, -5.909], [3.779, 6.541, -5.911], [1.26, 6.541, -5.912], [1.259, 2.18, -5.913], [2.518, -0.0, -5.912], [2.519, 4.36, -5.912], [6.296, 2.181, -5.912], [5.037, 4.361, -5.909], [3.777, 2.18, -5.91], [1.259, 2.18, -4.37], [1.26, 6.54, -4.369], [6.296, 2.18, -4.369], [-0.001, 4.361, -4.366], [0.003, -0.001, -4.368], [2.518, -0.003, -4.369], [5.037, 4.36, -4.367], [2.518, 4.361, -4.369], [3.777, 2.18, -4.367], [5.037, 2.906, -3.856], [3.777, 5.086, -3.856], [6.296, 0.726, -3.857], [0.001, 2.907, -3.856], [-1.259, 5.087, -3.855], [1.261, 0.727, -3.856], [2.517, 2.907, -3.856], [1.258, 5.087, -3.856], [3.776, 0.725, -3.856], [5.036, 2.907, -2.313], [3.777, 5.088, -2.313], [6.294, 0.727, -2.313], [0.0, 2.907, -2.313], [-1.259, 5.088, -2.313], [1.259, 0.727, -2.313], [2.518, 2.907, -2.313], [1.259, 5.088, -2.313], [3.777, 0.727, -2.313], [-1.259, 3.634, -1.799], [-2.518, 5.814, -1.799], [0.0, 1.454, -1.799], [1.259, 3.634, -1.799], [0.0, 5.814, -1.799], [2.518, 1.454, -1.799], [3.777, 3.634, -1.799], [2.518, 5.814, -1.799], [5.036, 1.454, -1.799], [-1.259, 3.634, -0.257], [-2.518, 5.814, -0.257], [0.0, 1.454, -0.257], [1.259, 3.634, -0.257], [0.0, 5.814, -0.257], [2.518, 1.454, -0.257], [3.777, 3.634, -0.257], [2.518, 5.814, -0.257], [5.036, 1.454, -0.257], [0.0, 4.361, 0.257], [-1.259, 6.541, 0.257], [1.259, 2.18, 0.257], [2.518, 4.361, 0.257], [1.259, 6.541, 0.257], [3.777, 2.18, 0.257], [5.036, 4.361, 0.257], [0.0, 0.0, 0.257], [-1.259, 2.18, 0.257], [0.0, 4.361, 1.799], [-1.259, 6.541, 1.799], [1.259, 2.18, 1.799], [2.518, 4.361, 1.799], [1.259, 6.541, 1.799], [3.777, 2.18, 1.799], [5.036, 4.361, 1.799], [0.0, 0.0, 1.799], [-1.259, 2.18, 1.799], [1.259, 5.088, 2.313], [3.777, 0.727, 2.313], [2.518, 2.907, 2.313], [3.777, 5.088, 2.313], [6.294, 0.727, 2.313], [5.036, 2.907, 2.313], [-1.259, 5.088, 2.313], [1.259, 0.727, 2.313], [0.0, 2.907, 2.313], [1.261, 5.089, 3.855], [3.778, 0.727, 3.855], [2.52, 2.909, 3.856], [3.78, 5.087, 3.855], [6.298, 0.725, 3.856], [5.038, 2.907, 3.856], [-1.253, 5.089, 3.856], [1.263, 0.727, 3.856], [0.004, 2.907, 3.857], [3.779, 3.634, 4.369], [5.038, 1.452, 4.366], [-1.256, 3.634, 4.369], [0.005, 5.816, 4.369], [-2.514, 5.814, 4.367], [2.521, 1.456, 4.368], [0.003, 1.452, 4.37], [2.521, 5.813, 4.367], [1.262, 3.637, 4.37], [3.774, 3.635, 5.912], [-1.258, 3.635, 5.912], [5.035, 1.454, 5.909], [-2.519, 5.814, 5.91], [0.002, 5.815, 5.91], [0.0, 1.453, 5.913], [2.516, 5.815, 5.908], [2.518, 1.453, 5.91], [1.26, 3.634, 5.912], [-2.519, 4.36, 6.421], [0.001, 4.362, 6.421], [3.776, 2.181, 6.42], [6.294, 2.181, 6.42], [2.517, 4.363, 6.422], [1.26, 2.18, 6.422], [2.518, -0.002, 6.42], [1.26, 6.543, 6.42], [7.552, -0.001, 6.42], [3.772, 2.179, 7.964], [-1.267, 6.539, 7.964], [-0.003, 4.36, 7.965], [-2.523, 4.361, 7.965], [2.512, 4.364, 7.966], [-1.266, 2.182, 7.964], [1.254, 6.545, 7.963], [1.254, 2.181, 7.966], [-0.008, -0.002, 7.963], [1.251, 0.725, 8.473], [3.768, 0.725, 8.473], [6.29, 0.729, 8.475], [5.029, 2.908, 8.475], [-0.006, 2.907, 8.475], [2.514, 2.909, 8.473], [1.254, 5.092, 8.475], [-1.264, 5.085, 8.475], [3.772, 5.088, 8.476], [1.254, 0.729, 10.02], [2.514, 2.908, 10.019], [3.771, 0.724, 10.019], [-0.005, 2.904, 10.021], [6.292, 0.727, 10.021], [1.255, 5.091, 10.021], [5.03, 2.91, 10.021], [3.771, 5.086, 10.022], [-1.262, 5.089, 10.021], [3.772, 3.634, 10.526], [5.03, 1.454, 10.517], [2.514, 5.816, 10.524], [-0.004, 1.453, 10.527], [2.513, 1.455, 10.52], [1.254, 3.636, 10.519], [-2.523, 5.815, 10.518], [-0.005, 5.814, 10.528], [-1.263, 3.635, 10.522], [3.256, 0.778, 14.363], [-1.06, 4.518, 14.365], [-3.218, 6.386, 14.364], [1.638, 5.452, 14.363], [5.954, 1.713, 14.363], [1.099, 2.648, 14.363], [3.796, 3.582, 14.364], [0.559, 4.205, 15.233], [4.874, 0.466, 15.233], [-1.6, 6.074, 15.234], [5.414, 3.27, 15.233], [0.019, 1.401, 15.233], [3.255, 5.139, 15.233], [2.717, 2.335, 15.233], [0.019, 5.761, 16.206], [1.638, 1.089, 16.204], [-0.519, 2.958, 16.204], [4.336, 2.023, 16.204], [-2.679, 4.827, 16.205], [2.177, 3.892, 16.204], [6.493, 0.155, 16.205], [2.178, 3.894, 18.19], [-2.677, 4.829, 18.19], [6.494, 0.156, 18.19], [4.336, 2.025, 18.19], [0.02, 5.763, 18.19], [1.639, 1.091, 18.19], [-0.519, 2.96, 18.19], [2.179, 3.896, 20.192], [-2.677, 4.83, 20.192], [6.495, 0.158, 20.192], [4.337, 2.027, 20.192], [0.021, 5.765, 20.192], [1.64, 1.092, 20.192], [-0.519, 2.961, 20.192], [1.1, 2.65, 21.139], [3.798, 3.585, 21.139], [1.64, 5.454, 21.14], [3.258, 0.781, 21.14], [-1.058, 4.519, 21.139], [-3.216, 6.388, 21.139], [5.956, 1.716, 21.139], [0.021, 1.404, 22.087], [2.718, 2.339, 22.087], [0.56, 4.207, 22.087], [-1.598, 6.077, 22.087], [5.416, 3.273, 22.087], [3.258, 5.142, 22.087], [4.876, 0.47, 22.087], [3.257, 5.143, 24.088], [-1.598, 6.078, 24.088], [0.02, 1.405, 24.088], [5.415, 3.274, 24.088], [4.876, 0.471, 24.088], [2.718, 2.34, 24.088], [0.56, 4.209, 24.088]]}}, {"contact_face": "(0001)", "contact_strains_percent": [2.9, 2.9], "area_angstrom2": 22.0, "formula": "C80Co9N8O18Pd6", "electron_barrier_eV": 4.41, "hole_barrier_eV": 0.88, "interface_energy_J_per_m2": 2.98, "k_mesh": [6, 6, 1], "largest_force_eV_per_angstrom": 0.079, "relaxation_settled": true, "thickest_mixed_layer_angstrom": 0.0, "contact_atoms": 33, "contact_atoms_over_3.6_angstrom_from_the_semiconductors": 33, "structure_from_the_learned_potential": {"lattice_angstrom": [[5.035, 0.0, 0.0], [-2.518, 4.361, 0.0], [1.211, -0.116, 42.714]], "species": ["O", "O", "O", "Co", "Co", "Co", "O", "O", "O", "N", "N", "N", "N", "C", "C", "C", "C", "C", "C", "C", "C", "C", "C", "C", "C", "C", "C", "C", "C", "C", "C", "C", "C", "C", "C", "C", "C", "C", "C", "C", "C", "C", "C", "C", "C", "C", "C", "C", "C", "C", "C", "C", "C", "C", "C", "C", "C", "C", "C", "C", "C", "C", "C", "C", "C", "C", "C", "C", "C", "C", "C", "C", "C", "C", "C", "C", "C", "C", "C", "C", "C", "C", "C", "C", "C", "C", "C", "C", "C", "C", "C", "C", "C", "N", "N", "N", "N", "O", "O", "O", "Co", "Co", "Co", "O", "O", "O", "Pd", "Pd", "Pd", "O", "O", "O", "Co", "Co", "Co", "O", "O", "O", "Pd", "Pd", "Pd"], "cartesian_positions_angstrom": [[0.006, 1.515, -16.398], [2.521, 0.057, -16.399], [2.52, 2.968, -16.399], [1.682, 1.514, -15.45], [4.199, 0.062, -15.45], [-0.837, 2.968, -15.449], [3.362, 1.514, -14.614], [0.846, 2.968, -14.616], [0.845, 0.061, -14.615], [2.518, -0.003, -10.509], [3.773, 2.177, -10.509], [1.26, 2.18, -10.513], [5.038, 0.0, -10.515], [2.517, 2.911, -10.012], [-0.002, 2.904, -10.018], [1.26, 0.727, -10.017], [3.778, 0.724, -10.017], [2.515, 2.911, -8.468], [3.777, 0.726, -8.473], [-0.003, 2.91, -8.474], [1.258, 0.731, -8.473], [2.518, 1.454, -7.963], [1.254, 3.635, -7.96], [-0.003, 1.456, -7.961], [-1.261, 3.639, -7.962], [2.516, 1.457, -6.42], [1.259, 3.636, -6.418], [-1.262, 3.637, -6.419], [-0.001, 1.457, -6.419], [2.516, 0.002, -5.908], [1.257, 2.182, -5.902], [-1.259, 2.183, -5.905], [-0.002, 0.004, -5.902], [2.516, 0.0, -4.368], [1.257, 2.182, -4.361], [0.001, 0.0, -4.359], [-1.262, 2.178, -4.364], [1.262, 0.728, -3.85], [-0.003, 2.908, -3.853], [3.774, 0.725, -3.851], [2.517, 2.906, -3.85], [1.259, 0.727, -2.313], [0.0, 2.907, -2.313], [3.777, 0.727, -2.313], [2.518, 2.907, -2.313], [2.518, 1.454, -1.799], [1.259, 3.634, -1.799], [0.0, 1.454, -1.799], [-1.259, 3.634, -1.799], [2.518, 1.454, -0.257], [1.259, 3.634, -0.257], [0.0, 1.454, -0.257], [-1.259, 3.634, -0.257], [-1.259, 2.18, 0.257], [-2.518, 4.361, 0.257], [1.259, 2.18, 0.257], [0.0, 4.361, 0.257], [-1.259, 2.18, 1.799], [-2.518, 4.361, 1.799], [1.259, 2.18, 1.799], [0.0, 4.361, 1.799], [0.0, 2.907, 2.313], [1.259, 0.727, 2.313], [2.518, 2.907, 2.313], [3.777, 0.727, 2.313], [-0.002, 2.905, 3.851], [1.257, 0.727, 3.851], [2.516, 2.907, 3.85], [3.775, 0.729, 3.852], [-1.26, 3.633, 4.366], [-0.001, 1.453, 4.366], [2.515, 1.454, 4.365], [1.256, 3.635, 4.364], [-1.26, 3.635, 5.908], [-0.004, 1.454, 5.907], [1.259, 3.632, 5.906], [2.516, 1.456, 5.906], [-1.261, 2.182, 6.419], [1.256, 2.179, 6.417], [2.519, 0.002, 6.415], [-0.002, 0.001, 6.416], [3.771, 2.18, 7.96], [1.257, 2.181, 7.958], [-0.003, 4.359, 7.957], [5.032, -0.001, 7.956], [3.773, 0.726, 8.465], [-0.003, 2.905, 8.466], [1.255, 0.726, 8.466], [2.514, 2.909, 8.468], [3.772, 0.727, 10.011], [1.258, 0.726, 10.011], [-0.001, 2.904, 10.011], [2.516, 2.909, 10.011], [1.256, 3.634, 10.51], [-1.261, 3.633, 10.512], [-0.004, 1.45, 10.514], [2.513, 1.457, 10.51], [-0.462, 1.4, 14.721], [2.054, -0.054, 14.727], [2.053, 2.854, 14.726], [-1.303, 2.853, 15.553], [3.733, -0.052, 15.554], [1.215, 1.401, 15.556], [2.896, 1.402, 16.504], [0.377, 2.857, 16.502], [0.378, -0.054, 16.502], [0.375, 2.852, 18.476], [0.375, -0.055, 18.476], [2.893, 1.398, 18.478], [0.371, 2.854, 20.483], [0.373, -0.06, 20.484], [2.895, 1.399, 20.486], [-0.463, 1.397, 21.408], [2.05, 2.85, 21.409], [2.051, -0.054, 21.409], [3.731, -0.054, 22.332], [1.214, 1.399, 22.337], [-1.304, 2.852, 22.33], [3.733, -0.059, 24.339], [1.216, 1.395, 24.342], [-1.302, 2.849, 24.338]]}, "structure_relaxed_in_r2scan": {"lattice_angstrom": [[5.035, 0.0, 0.0], [-2.518, 4.361, 0.0], [1.214, -0.118, 42.657]], "species": ["O", "O", "O", "Co", "Co", "Co", "O", "O", "O", "N", "N", "N", "N", "C", "C", "C", "C", "C", "C", "C", "C", "C", "C", "C", "C", "C", "C", "C", "C", "C", "C", "C", "C", "C", "C", "C", "C", "C", "C", "C", "C", "C", "C", "C", "C", "C", "C", "C", "C", "C", "C", "C", "C", "C", "C", "C", "C", "C", "C", "C", "C", "C", "C", "C", "C", "C", "C", "C", "C", "C", "C", "C", "C", "C", "C", "C", "C", "C", "C", "C", "C", "C", "C", "C", "C", "C", "C", "C", "C", "C", "C", "C", "C", "N", "N", "N", "N", "O", "O", "O", "Co", "Co", "Co", "O", "O", "O", "Pd", "Pd", "Pd", "O", "O", "O", "Co", "Co", "Co", "O", "O", "O", "Pd", "Pd", "Pd"], "cartesian_positions_angstrom": [[0.001, 1.508, -16.356], [2.519, 0.054, -16.355], [2.519, 2.961, -16.355], [1.679, 1.508, -15.408], [4.197, 0.054, -15.408], [-0.838, 2.961, -15.408], [3.358, 1.508, -14.559], [0.841, 2.962, -14.558], [0.841, 0.054, -14.559], [2.518, -0.0, -10.529], [3.776, 2.18, -10.531], [1.26, 2.18, -10.53], [5.036, 0.001, -10.532], [2.518, 2.909, -10.029], [-0.0, 2.906, -10.029], [1.259, 0.727, -10.028], [3.778, 0.727, -10.029], [2.518, 2.907, -8.483], [3.777, 0.727, -8.484], [0.0, 2.907, -8.483], [1.259, 0.728, -8.483], [2.518, 1.454, -7.97], [1.259, 3.634, -7.971], [-0.0, 1.454, -7.97], [-1.259, 3.634, -7.972], [2.518, 1.454, -6.427], [1.259, 3.634, -6.428], [-1.259, 3.634, -6.428], [0.0, 1.454, -6.426], [2.518, 0.0, -5.913], [1.259, 2.181, -5.911], [-1.259, 2.181, -5.912], [0.0, 0.0, -5.911], [2.518, -0.0, -4.371], [1.258, 2.181, -4.369], [0.0, 0.0, -4.369], [-1.259, 2.18, -4.369], [1.26, 0.727, -3.855], [-0.0, 2.908, -3.855], [3.776, 0.727, -3.855], [2.518, 2.907, -3.855], [1.259, 0.727, -2.313], [0.0, 2.907, -2.313], [3.777, 0.727, -2.313], [2.518, 2.907, -2.313], [2.518, 1.454, -1.799], [1.259, 3.634, -1.799], [0.0, 1.454, -1.799], [-1.259, 3.634, -1.799], [2.518, 1.454, -0.257], [1.259, 3.634, -0.257], [0.0, 1.454, -0.257], [-1.259, 3.634, -0.257], [-1.259, 2.18, 0.257], [-2.518, 4.361, 0.257], [1.259, 2.18, 0.257], [0.0, 4.361, 0.257], [-1.259, 2.18, 1.799], [-2.518, 4.361, 1.799], [1.259, 2.18, 1.799], [0.0, 4.361, 1.799], [0.0, 2.907, 2.313], [1.259, 0.727, 2.313], [2.518, 2.907, 2.313], [3.777, 0.727, 2.313], [-0.0, 2.908, 3.855], [1.259, 0.726, 3.855], [2.518, 2.907, 3.855], [3.776, 0.727, 3.855], [-1.259, 3.634, 4.37], [0.0, 1.454, 4.369], [2.517, 1.454, 4.37], [1.259, 3.634, 4.369], [-1.258, 3.635, 5.913], [-0.001, 1.454, 5.912], [1.259, 3.634, 5.912], [2.518, 1.454, 5.912], [-1.259, 2.181, 6.426], [1.258, 2.18, 6.426], [2.518, 0.0, 6.427], [-0.0, -0.0, 6.426], [3.777, 2.181, 7.97], [1.258, 2.181, 7.969], [-0.0, 4.361, 7.971], [5.035, 0.0, 7.97], [3.776, 0.727, 8.482], [0.0, 2.907, 8.482], [1.259, 0.727, 8.482], [2.517, 2.908, 8.481], [3.776, 0.727, 10.028], [1.258, 0.728, 10.027], [0.0, 2.906, 10.028], [2.518, 2.908, 10.027], [1.258, 3.634, 10.527], [-1.258, 3.634, 10.525], [-0.0, 1.453, 10.528], [2.517, 1.455, 10.526], [-0.462, 1.401, 14.695], [2.056, -0.053, 14.695], [2.056, 2.854, 14.694], [-1.3, 2.855, 15.544], [3.735, -0.053, 15.544], [1.217, 1.401, 15.544], [2.896, 1.401, 16.491], [0.378, 2.855, 16.492], [0.378, -0.053, 16.492], [0.378, 2.851, 18.473], [0.378, -0.056, 18.473], [2.895, 1.397, 18.473], [0.377, 2.849, 20.471], [0.378, -0.059, 20.471], [2.896, 1.395, 20.471], [-0.462, 1.395, 21.397], [2.056, 2.848, 21.397], [2.056, -0.058, 21.397], [3.735, -0.059, 22.324], [1.217, 1.395, 22.324], [-1.301, 2.849, 22.324], [3.734, -0.061, 24.321], [1.216, 1.393, 24.321], [-1.301, 2.846, 24.321]]}}], "notes_on_the_results": {"notes": ["the relaxation of cell 2 stopped before it had settled, so those values aren't a fully relaxed interface's", "the search could add or remove atoms at the chemical potentials given, as if from a reservoir, and the interface energy includes what that gained; had the two crystals been their only source, with pure elements left over, the same cells would give 4.55 J/m², or less if those elements reacted in turn"]}, "run_times": ["structure search with the learned potential PET-MAD, 3 runs (121 to 275 atoms): 903 to 2,090 s each on 16 vCPUs (AMD EPYC, Intel Xeon).", "r²SCAN relaxation in our DFT code, 3 runs (121 to 275 atoms): 265 to 1,027 s each on 16 vCPUs (Intel Xeon).", "r²SCAN single point in our DFT code, 3 runs (121 to 275 atoms): 370 to 1,983 s each on 16 vCPUs (Intel Xeon)."]}